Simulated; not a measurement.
{"material": "amorphous SiO₂/largely crystalline HfO₂ with an oxide layer of 75% Dy and 25% Gd", "family": "dipole layers between amorphous silica and largely crystalline hafnia", "design": {"dopant": "Gd", "codopant": "Dy", "share": 75}, "added_cations_1e14_per_cm2": {"Dy": 5.44, "Gd": 1.81}, "method": "Learned potentials made this structure. NEP89 quenched the two films, and PET-MAD relaxed them, and then, with every mass set to 25 u, melted the middle of the stack at 5000 K, held it at 3200 K for 4.5 ps, cooled it to 1400 K in 9 ps and then to 100 K, and relaxed it. r²SCAN in VASP at 420 eV (PAW, Γ point, dipole correction) then relaxed it for up to 12 steps, towards 0.12 eV/Å. Atoms tagged 0 stayed where the potentials put them, and those tagged 2 moved as one body. A threshold shift is the vacuum step of a blank, which is the same stack with a layer of HfO₂, less this stack's. The learned potential is poor for open 4f shells, so it melted Y in place of Dy, and only the DFT relaxation tells the two apart. There Dy is trivalent, with its 4f electrons held in the core, so their levels are left out of the gap. The learned potential is poor for open 4f shells, so it melted Y in place of Gd, and only the DFT relaxation tells the two apart. There Gd is trivalent, with its 4f electrons held in the core, so their levels are left out of the gap. Our DFT code has no PAW file of Eu, Gd or Yb with 4f in the core, so VASP calculated these cells. The undoped ones are our DFT code's.", "check_against_measurements": "This method missed its check: for six elements, differences between mean shifts were 0.32 V off, where 0.25 was allowed and predicting no change gives 0.44. That supports a large change's direction, and not its size. The other quantities are unchecked. Measured with Dy alone, in other stacks: about −0.25 V from a 1 nm cap, of which an unknown share reached the interface (Van Elshocht et al., Journal of Vacuum Science and Technology B 27, 209, 2009). Measured with Gd alone, in other stacks: about −0.35 V from a cap of unknown dose, though +0.11 V without the gate's silicon overlayer (Caraveo-Frescas et al., Applied Physics Letters, 2012).", "limits": "There is no silicon channel, gate metal or fixed charge, and the layer was put at the interface by hand. The potentials have no explicit long-range electrostatics. PET-MAD's energies favour large dipoles more than r²SCAN's do, so it probably exaggerates differences between layers. The slab's free faces can set its gap. The melt's height is fixed by an assumed volume for each oxide, which the added thickness mostly repeats.", "note": "This is one small glass. Its step scatters from glass to glass by 0.6 to 1.2 V, depending on the layer, so only the mean of many is a prediction. A state's shares are of its weight inside VASP's PAW spheres, and another division would give other shares.", "caution": "Some of these results are doubtful; see the notes after them.", "zero_of_the_shifts": "The blank only adds HfO₂ to HfO₂, which should shift nothing, yet its vacuum step lies 0.26 ± 0.05 V from that of the stack with no layer, for an unknown cause. So the zero of these shifts is unsure by about that much, and those from the blank were mostly more negative than the measured ones.", "threshold_shift_of_all_cells_V": {"mean": -0.451, "standard_error": 0.075, "cells": 128, "mean_from_the_stack_with_no_layer": -0.186}, "r2SCAN": {"vacuum_step_hafnia_less_silica_eV": -1.467, "slab_gap_eV": 4.089, "highest_filled_state_shares": {"O": 0.94, "Si": 0.01, "Hf": 0.0, "Dy": 0.04, "Gd": 0.01}, "lowest_empty_state_shares": {"O": 0.16, "Si": 0.0, "Hf": 0.82, "Dy": 0.02, "Gd": 0.0}, "threshold_shift_V": 0.671, "largest_force_left_eV_per_angstrom": 0.097, "dopants": {"Dy": {"effective_coordination_number": 5.69, "oxygen_bond_angstrom": 2.294, "share_of_its_oxygens_on_Si": 0.42, "share_of_its_oxygens_on_Hf": 0.77}, "Gd": {"effective_coordination_number": 6.22, "oxygen_bond_angstrom": 2.356, "share_of_its_oxygens_on_Si": 0.5, "share_of_its_oxygens_on_Hf": 0.79}}, "Si_O_Si_bridges": 39, "oxygens_on_one_Si": 18, "O_O_bonds": 0}, "structure_from_the_learned_potentials": {"cell_angstrom": [10.5, 10.5, 29.0], "elements": "O Si O O Si O O O Si O O O Si Si O O Si O O Si Si Si O O O O O O O Si Si O O Si O Si Si O Si O O O O O O O Si O O Si O Si O Si O Si O O O Si O O O Si O O Si Si O O O O O O Hf O O Hf O Hf O Hf O O Hf O O O O O O Hf O O Hf Hf O O Hf O Hf O O O O O O Hf Hf Hf O Hf O Hf Hf O Hf O O O O Hf O O O Hf Hf O O Hf O O O Hf O O Hf O O O Hf O O O Dy O O O O O O Gd Dy O O O O Dy O Dy Dy Dy O Gd", "tags": "11101001111001111000000001101101110011010000100011111010011010010000101122212222121121212211212111112211211111222112112211221221122212111222122111111111111111111111", "positions_angstrom": [[10.407, 6.655, 14.884], [0.494, 8.626, 11.081], [5.946, 6.118, 9.077], [5.727, 4.44, 7.278], [3.251, 2.261, 16.335], [9.86, 3.636, 5.878], [4.069, 10.345, 7.617], [7.349, 7.916, 10.387], [8.553, 3.284, 13.477], [7.0, 3.92, 9.732], [1.991, 5.842, 17.795], [3.89, 1.062, 5.274], [5.192, 7.603, 6.062], [5.895, 0.987, 10.904], [1.178, 7.485, 10.183], [0.799, 4.898, 10.045], [1.512, 6.121, 9.311], [2.062, 2.992, 5.627], [9.553, 6.292, 6.036], [6.739, 4.906, 8.436], [4.602, 10.347, 6.072], [10.162, 10.208, 6.504], [0.714, 2.523, 7.815], [4.682, 3.587, 5.19], [3.867, 2.398, 7.533], [5.48, 7.832, 12.502], [2.167, 1.784, 12.184], [0.279, 1.008, 5.707], [8.981, 2.36, 9.219], [8.447, 8.585, 9.38], [3.622, 2.554, 5.913], [3.135, 5.943, 9.168], [4.926, 1.603, 12.005], [5.871, 8.326, 11.007], [6.201, 0.14, 6.239], [4.479, 6.776, 8.906], [0.499, 8.05, 14.224], [0.61, 1.591, 10.258], [4.22, 1.172, 8.559], [3.09, 0.997, 9.73], [7.399, 4.626, 5.302], [4.439, 8.884, 5.364], [8.222, 4.952, 7.749], [5.248, 6.187, 5.268], [5.581, 1.381, 9.345], [1.017, 6.368, 7.744], [5.783, 4.693, 5.686], [9.318, 7.638, 8.372], [3.982, 6.01, 14.254], [3.442, 4.744, 13.286], [0.228, 8.135, 12.624], [1.945, 0.863, 10.844], [1.569, 9.846, 11.2], [8.778, 4.847, 6.203], [5.93, 9.921, 11.085], [7.301, 9.563, 6.742], [8.658, 9.953, 5.963], [10.139, 3.484, 13.828], [10.355, 9.269, 15.085], [10.303, 7.266, 7.128], [7.366, 1.582, 11.105], [10.142, 0.188, 8.058], [4.367, 7.405, 7.433], [8.027, 2.879, 10.423], [7.586, 9.566, 8.345], [0.325, 8.695, 6.474], [10.347, 1.604, 8.826], [0.586, 2.57, 6.199], [1.961, 4.428, 13.926], [6.732, 8.081, 6.34], [9.599, 9.165, 10.408], [3.078, 4.808, 11.758], [8.806, 9.439, 21.795], [5.306, 6.716, 21.994], [1.807, 8.19, 23.38], [9.436, 8.992, 19.077], [3.548, 1.794, 23.804], [0.053, 0.354, 22.274], [5.299, 4.186, 21.798], [0.053, 5.602, 22.281], [7.646, 4.512, 14.011], [5.308, 8.189, 23.385], [4.645, 1.649, 15.678], [7.014, 0.368, 20.26], [7.054, 0.352, 22.281], [2.243, 3.758, 19.237], [7.052, 1.792, 23.809], [7.252, 2.16, 18.533], [0.056, 9.485, 23.747], [1.804, 6.715, 21.992], [2.59, 1.466, 17.65], [6.901, 4.199, 18.536], [1.803, 1.466, 21.988], [0.515, 0.253, 20.082], [8.8, 2.938, 23.385], [5.451, 1.372, 19.535], [3.548, 0.934, 20.197], [7.276, 3.729, 16.54], [4.142, 8.214, 13.939], [7.513, 9.646, 16.532], [1.8, 2.938, 23.382], [7.059, 9.485, 23.758], [0.091, 6.596, 19.804], [9.443, 0.819, 17.113], [3.556, 7.046, 23.804], [4.556, 7.755, 17.933], [6.78, 6.589, 15.58], [3.736, 4.928, 18.472], [1.0, 8.673, 19.677], [0.419, 4.669, 18.573], [0.052, 1.791, 23.805], [3.554, 5.602, 22.279], [8.805, 6.716, 21.993], [3.724, 1.529, 13.534], [1.839, 1.847, 19.578], [8.803, 1.469, 21.992], [9.557, 9.269, 16.944], [0.202, 4.196, 16.587], [3.558, 9.488, 23.756], [0.057, 7.043, 23.808], [6.725, 8.008, 19.102], [8.528, 6.99, 19.32], [5.311, 9.436, 21.799], [5.304, 1.465, 21.995], [5.034, 3.336, 19.08], [8.807, 8.189, 23.382], [7.053, 5.601, 22.282], [8.87, 5.124, 18.32], [3.853, 6.089, 20.11], [3.553, 0.352, 22.278], [7.044, 4.234, 23.759], [1.81, 9.437, 21.795], [2.11, 7.851, 14.548], [5.3, 2.94, 23.384], [7.146, 5.619, 20.102], [10.456, 2.742, 19.219], [4.825, 7.844, 19.926], [8.794, 4.188, 21.801], [7.058, 7.042, 23.81], [1.8, 4.187, 21.798], [6.394, 7.983, 16.931], [0.046, 4.234, 23.755], [3.549, 4.237, 23.756], [8.614, 7.392, 17.26], [1.033, 3.868, 11.884], [4.866, 8.723, 15.678], [2.172, 1.886, 15.147], [5.215, 0.242, 17.968], [1.144, 9.052, 17.726], [8.251, 1.96, 14.447], [3.46, 3.867, 16.556], [6.957, 1.317, 16.387], [3.415, 9.54, 17.394], [3.654, 10.08, 13.587], [5.544, 5.375, 17.603], [3.058, 8.819, 19.583], [4.631, 7.951, 10.023], [8.952, 0.951, 19.38], [8.785, 3.436, 11.788], [8.738, 5.525, 15.845], [10.467, 2.193, 15.553], [5.691, 4.704, 15.299], [4.458, 3.559, 13.775], [1.84, 5.714, 15.606]]}, "structure_after_r2SCAN": {"cell_angstrom": [10.5, 10.5, 29.0], "elements": "O Si O O Si O O O Si O O O Si Si O O Si O O Si Si Si O O O O O O O Si Si O O Si O Si Si O Si O O O O O O O Si O O Si O Si O Si O Si O O O Si O O O Si O O Si Si O O O O O O Hf O O Hf O Hf O Hf O O Hf O O O O O O Hf O O Hf Hf O O Hf O Hf O O O O O O Hf Hf Hf O Hf O Hf Hf O Hf O O O O Hf O O O Hf Hf O O Hf O O O Hf O O Hf O O O Hf O O O Dy O O O O O O Gd Dy O O O O Dy O Dy Dy Dy O Gd", "tags": "11101001111001111000000001101101110011010000100011111010011010010000101122212222121121212211212111112211211111222112112211221221122212111222122111111111111111111111", "positions_angstrom": [[10.684, 6.776, 14.777], [0.542, 8.675, 10.994], [5.942, 6.111, 9.08], [5.727, 4.44, 7.278], [3.538, 2.347, 16.15], [9.86, 3.636, 5.878], [4.069, 10.345, 7.617], [7.406, 7.884, 10.336], [8.73, 3.371, 13.314], [7.015, 3.927, 9.736], [2.342, 5.945, 17.609], [3.89, 1.062, 5.274], [5.192, 7.603, 6.062], [5.998, 0.987, 10.795], [1.258, 7.579, 10.076], [0.798, 4.988, 10.062], [1.536, 6.164, 9.285], [2.062, 2.992, 5.627], [9.553, 6.292, 6.036], [6.739, 4.906, 8.436], [4.602, 10.347, 6.072], [10.162, 10.208, 6.504], [0.714, 2.523, 7.815], [4.682, 3.587, 5.19], [3.867, 2.398, 7.533], [5.655, 7.81, 12.427], [2.243, 1.825, 12.157], [0.279, 1.008, 5.707], [8.973, 2.368, 9.116], [8.479, 8.605, 9.356], [3.622, 2.554, 5.913], [3.144, 5.936, 9.136], [5.012, 1.676, 11.828], [5.948, 8.329, 10.931], [6.201, 0.14, 6.239], [4.479, 6.776, 8.906], [0.733, 8.151, 14.067], [0.617, 1.622, 10.254], [4.22, 1.172, 8.559], [3.11, 1.034, 9.729], [7.399, 4.626, 5.302], [4.439, 8.884, 5.364], [8.222, 4.952, 7.749], [5.248, 6.187, 5.268], [5.641, 1.35, 9.247], [1.017, 6.368, 7.744], [5.783, 4.693, 5.686], [9.318, 7.638, 8.372], [4.174, 6.078, 14.071], [3.664, 4.788, 13.106], [0.316, 8.124, 12.508], [1.965, 0.909, 10.833], [1.596, 9.898, 11.179], [8.778, 4.847, 6.203], [6.018, 9.926, 11.018], [7.301, 9.563, 6.742], [8.658, 9.953, 5.963], [10.27, 3.754, 13.742], [10.645, 9.413, 14.887], [10.303, 7.266, 7.128], [7.464, 1.577, 11.039], [10.142, 0.188, 8.058], [4.367, 7.405, 7.433], [8.089, 2.893, 10.355], [7.586, 9.566, 8.345], [0.325, 8.695, 6.474], [10.347, 1.604, 8.826], [0.586, 2.57, 6.199], [2.208, 4.424, 13.792], [6.732, 8.081, 6.34], [9.629, 9.209, 10.37], [3.226, 4.851, 11.594], [9.219, 9.548, 21.496], [5.72, 6.826, 21.695], [2.221, 8.3, 23.081], [9.842, 9.034, 18.824], [3.962, 1.904, 23.505], [0.467, 0.463, 21.975], [5.713, 4.296, 21.499], [0.467, 5.712, 21.982], [7.778, 4.579, 13.785], [5.722, 8.299, 23.086], [4.874, 1.682, 15.437], [7.409, 0.479, 19.978], [7.468, 0.462, 21.982], [2.62, 3.843, 18.97], [7.466, 1.901, 23.51], [7.643, 2.327, 18.347], [0.47, 9.595, 23.448], [2.218, 6.825, 21.693], [2.942, 1.55, 17.474], [7.25, 4.332, 18.271], [2.216, 1.576, 21.689], [0.916, 0.344, 19.796], [9.214, 3.048, 23.086], [5.854, 1.53, 19.304], [3.957, 1.061, 19.935], [7.565, 3.828, 16.303], [4.356, 8.309, 13.81], [7.851, 9.719, 16.302], [2.214, 3.047, 23.082], [7.473, 9.595, 23.458], [0.452, 6.608, 19.573], [9.749, 0.919, 16.902], [3.969, 7.155, 23.505], [4.941, 7.897, 17.707], [7.102, 6.682, 15.325], [4.092, 5.025, 18.234], [1.399, 8.794, 19.39], [0.779, 4.751, 18.361], [0.466, 1.9, 23.506], [3.968, 5.712, 21.98], [9.219, 6.826, 21.694], [3.903, 1.6, 13.397], [2.225, 1.963, 19.382], [9.217, 1.578, 21.693], [9.863, 9.368, 16.734], [0.561, 4.254, 16.408], [3.972, 9.598, 23.457], [0.471, 7.153, 23.509], [7.112, 8.096, 18.866], [8.921, 7.069, 19.051], [5.725, 9.546, 21.5], [5.718, 1.574, 21.696], [5.402, 3.466, 18.822], [9.221, 8.299, 23.083], [7.467, 5.711, 21.983], [9.219, 5.226, 18.035], [4.246, 6.203, 19.844], [3.967, 0.462, 21.979], [7.457, 4.344, 23.46], [2.224, 9.547, 21.496], [2.351, 7.966, 14.317], [5.714, 3.05, 23.085], [7.54, 5.725, 19.842], [10.835, 2.848, 19.046], [5.225, 7.956, 19.667], [9.208, 4.298, 21.502], [7.472, 7.152, 23.511], [2.214, 4.296, 21.499], [6.748, 8.053, 16.692], [0.46, 4.344, 23.456], [3.963, 4.347, 23.457], [8.94, 7.488, 17.002], [1.18, 3.925, 11.82], [5.186, 8.832, 15.481], [2.407, 1.979, 15.007], [5.61, 0.428, 17.724], [1.526, 9.172, 17.462], [8.526, 2.022, 14.248], [3.801, 3.947, 16.356], [7.254, 1.392, 16.167], [3.809, 9.696, 17.182], [3.882, 10.159, 13.417], [5.886, 5.527, 17.366], [3.448, 8.944, 19.323], [4.657, 7.963, 10.01], [9.343, 1.098, 19.141], [8.957, 3.428, 11.653], [9.02, 5.585, 15.587], [10.743, 2.325, 15.362], [5.962, 4.816, 15.065], [4.706, 3.628, 13.575], [2.137, 5.824, 15.42]]}, "notes_on_the_results": {"known_limit": "Where our DFT code holds a lanthanide's 4f shell in the core, it uses pslibrary's PAW files with an added f projector. That projector was set by agreement with VASP, so a repeat in VASP isn't wholly independent. "}, "run_times": ["melt and quench of 2 cells with the learned potential PET-MAD, 64 runs (164 atoms): 3,601 to 6,739 s each on 4 vCPUs (AMD EPYC).", "r²SCAN relaxation in VASP, 128 runs (164 atoms): 1,107 to 6,938 s each on 16 vCPUs (AMD EPYC, Intel Xeon).", "HSE06 single point in VASP, 4 runs (164 atoms): 1,391 to 2,169 s each on 16 vCPUs (AMD EPYC, Intel Xeon)."]}